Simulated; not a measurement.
{"formula": "Ca2MgRh2In3", "space_group": "Cm", "property": "electric field gradients and quadrupole couplings", "method": {"name": "r²SCAN", "program": "dft", "known_error": "In our tests on 74 crystals, 83 quadrupole couplings of various elements lay typically 10% from the measured ones, and within 25% four times in five, though small ones can be far off."}, "notes": ["The gradients are for atoms at rest. Vzz is the tensor's principal value of largest size. A coupling is the size of eQVzz/h, for the isotope's tabulated quadrupole moment Q (Stone, IAEA, INDC(NDS)-0833, 2021). A site's number counts its element's sites in the structure's order.", "Spin–orbit coupling is left out, which can move the gradients at and beside In. In our tests it moved some heavy elements' by next to nothing, and Bi's in Bi₂Se₃ by over half."], "caution": "Some of these results are doubtful; see the notes after them.", "structure": {"cell": {"a": 10.409, "b": 4.272, "c": 7.973, "beta": 90.45}, "sites": [["Ca", "2a", 0, 0, 0], ["Ca", "2a", 0.1243, 0, 0.5038], ["Mg", "2a", 0.4049, 0, 0.3088], ["Rh", "2a", 0.2814, 0, 0.9997], ["Rh", "2a", 0.8423, 0, 0.5055], ["In", "2a", 0.4156, 0, 0.6969], ["In", "2a", 0.7133, 0, 0.2027], ["In", "2a", 0.7109, 0, 0.8069]], "relaxed_in": "r²SCAN", "starting_structure": "a calculated one from the Open Quantum Materials Database"}, "values": {"sites": {"Ca1": {"Vzz_1e21_V_per_m2": -2.95, "asymmetry": 0.87, "isotope": "43Ca", "quadrupole_coupling_size_MHz": 2.91, "highest_NQR_line_MHz": 0.574}, "Ca2": {"Vzz_1e21_V_per_m2": -2.88, "asymmetry": 0.91, "isotope": "43Ca", "quadrupole_coupling_size_MHz": 2.84, "highest_NQR_line_MHz": 0.555}, "Mg": {"Vzz_1e21_V_per_m2": 1.19, "asymmetry": 0.48, "isotope": "25Mg", "quadrupole_coupling_size_MHz": 5.73, "highest_NQR_line_MHz": 1.65}, "Rh1": {"Vzz_1e21_V_per_m2": 3.89, "asymmetry": 0.75}, "Rh2": {"Vzz_1e21_V_per_m2": -4.14, "asymmetry": 0.6}, "In1": {"Vzz_1e21_V_per_m2": 7.86, "asymmetry": 0.86, "Vzz_axis": "along a", "isotope": "115In", "quadrupole_coupling_size_MHz": 147, "highest_NQR_line_MHz": 22.9}, "In2": {"Vzz_1e21_V_per_m2": -5.1, "asymmetry": 0.8, "Vzz_axis": "at 22° to its shortest bond (to Rh)", "isotope": "115In", "quadrupole_coupling_size_MHz": 95.2, "highest_NQR_line_MHz": 15.0}, "In3": {"Vzz_1e21_V_per_m2": 6.28, "asymmetry": 0.59, "Vzz_axis": "along a", "isotope": "115In", "quadrupole_coupling_size_MHz": 117, "highest_NQR_line_MHz": 19.0}}}, "ground_state": {"method": "r²SCAN", "program": "dft", "energy_above_hull_meV_per_atom": 12, "magnetic_order": "none"}, "notes_on_the_results": {"notes": ["By Löwdin's projections, In1's p orbital along the axis of Vzz holds 0.72 electrons, and the two across it 0.79 each on average; In2's p orbital along the axis of Vzz holds 0.80 electrons, and the two across it 0.90 each on average; In3's p orbital along the axis of Vzz holds 0.72 electrons, and the two across it 0.72 each on average. These counts move charge from anions to cations, so they compare only between sites with like neighbours, and to about 0.03 electron. In our tests an imbalance of under 0.2 electron followed the gradient poorly.", "At Ca1, Ca2, Mg, Rh1 and Rh2, a coarser mesh of k-points may change the gradient by up to a quarter, or by 0.04 × 10²¹ V/m² where it is small.", "Where the asymmetry is near 1, Vzz's sign and axis say little."]}, "run_times": {"this_property": ["r²SCAN single point with electric field gradients, 2 runs (8 atoms): 24 s (1,024 k-points) and 53 s (2,240 k-points) on 16 vCPUs (AMD EPYC).", "r²SCAN single point (8 atoms, 540 k-points): 18 s on 16 vCPUs (AMD EPYC).", "Together these used 25 vCPU-minutes."]}}